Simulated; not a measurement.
{"formula": "AlTi3S6", "space_group": "P-1", "property": "effective masses", "method": {"name": "r²SCAN without spin–orbit coupling or phonons, as the bare bands' conductivity masses, averaged over each edge's carriers at 300 K", "program": "The DFT code and BoltzTraP2 26.3.1", "known_error": "Our tests don't cover masses that fail their checks, or that are from a gap under 0.1 eV."}, "notes": ["Carrier masses, by BoltzTraP2 on the DFT code's bands in r²SCAN without spin–orbit coupling, whose gap is 0.05 eV. They are averaged over the carriers in all of a band edge's valleys at 300 K, with one relaxation time. The figures in these notes are only a guide, and aren't given as values.", "The remaining notes are on the crystal's structure and ground state.", "r²SCAN can choose the wrong magnetic order, or give one to a crystal that really has none."], "caution": "Some of these results are doubtful; see the notes after them.", "structure": {"cell": {"a": 5.957, "b": 5.991, "c": 6.685, "alpha": 64.65, "beta": 63.93, "gamma": 60.26}, "sites": [["Al", "1a", 0, 0, 0], ["Ti", "1h", 0.5, 0.5, 0.5], ["Ti", "2i", 0.1605, 0.1999, 0.4788], ["S", "2i", 0.0868, 0.4041, 0.7608], ["S", "2i", 0.2394, 0.9102, 0.2551], ["S", "2i", 0.4044, 0.7637, 0.7474]], "relaxed_in": "r²SCAN", "starting_structure": "a calculated one from the Alexandria database"}, "values": {"electron_mass_mₑ": null, "hole_mass_mₑ": null}, "ground_state": {"method": "r²SCAN", "program": "dft", "energy_above_hull_meV_per_atom": 59, "magnetic_order": "antiferromagnetic"}, "notes_on_the_results": {"notes": ["Electrons: 0.65 mₑ at 9° from [110], 1.78 at 10° from [1−10] and 4.68 at 2° from the normal to the ab plane, with a harmonic mean of 1.30. Their density-of-states mass, with all bands and valleys, is 2.50 mₑ. At the edge's own wavevector, the next band of its spin lies 0.16 eV higher. Among the states within 0.1 eV of the edge, that vertical distance falls to zero.", "Holes: 0.26 mₑ at 4° from a, 2.67 at 19° from [1−1−1] and 4.71 at 11° from [01−1], with a harmonic mean of 0.69. Their density-of-states mass, with all bands and valleys, is 1.27 mₑ. At the edge's own wavevector, the next band of its spin lies 0.29 eV lower. Among the states within 0.1 eV of the edge, that vertical distance falls to zero.", "The magnetic cell is twice as large as the crystal's primitive cell. That folds the bands, so the next band can be the same one, brought from another wavevector.", "With a gap under 0.1 eV the masses are unsure, since a slight error in the levels could close it, or change a light mass greatly.", "The remaining notes are on the crystal's structure and ground state.", "The crystal's relaxation began in space group R-3 with 10 atoms in the primitive cell, and didn't keep that symmetry.", "Against the structure on which the magnetic orders were first compared, the lowest one's relaxation strains the crystal by up to 1.7% and shifts atoms by up to 0.14 Å.", "Calculated moments can open a gap as narrow as this crystal's in one that is really a metal, as r²SCAN's do in TaSe₂, though a real gap may also be wider."]}, "run_times": {"this_property": ["r²SCAN single point with band energies, 6 runs (20 atoms, 392 k-points, spin-polarised): from 44 s (bands at 269 k-points) to 2.8 min (bands at 320 k-points) on 16 vCPUs, summing to 10 min.", "BoltzTraP2, band interpolation and Boltzmann transport (20 atoms, 16 bands, 606 irreducible k-points): 10 s on 4 vCPUs (AMD EPYC).", "Together these used 2.7 vCPU-hours."]}}